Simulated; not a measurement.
{"formula": "Ca2US4", "space_group": "Pbam", "property": "effective masses", "method": {"name": "r²SCAN without spin–orbit coupling or phonons, as the bare bands' conductivity masses, averaged over each edge's carriers at 300 K", "program": "The DFT code and BoltzTraP2 26.3.1"}, "notes": ["A carrier's mass is the harmonic mean over directions.", "The distance to the next band is the least at one k-point, among the states within 0.1 eV of the edge.", "A density-of-states mass is that of one band with both spins which would hold as many carriers.", "Spin–orbit coupling splits a degenerate valence top, and can make the holes' density-of-states mass lighter.", "The moments are held in their order, which a real crystal may have lost at 300 K. Another order, even of nearly the same energy, can halve or double a heavy mass.", "Values are capped at 50 mₑ. A heavier mass is only rough, and the interpolation's noise can make it far too light.", "In reality an actinide's 5f bands are much changed by spin–orbit coupling and by correlation, which are left out, so the figures for any edge that is made of them are only a rough guide.", "Coordinates of k are in the reciprocal axes of the conventional cell.", "The remaining notes are on the crystal's structure and ground state.", "A partly filled 5f shell has several states in r²SCAN, and a calculation can end in one that is up to 0.1 eV per atom above the lowest, with another gap and another ranking of the magnetic orders.", "The ground state's moments on uranium are the spins alone, without the orbital moments that spin–orbit coupling brings. The real moments on uranium, and their order, may be quite different, or they may vanish.", "r²SCAN puts the filled 5f levels of uranium too high and the empty ones too low, so the real gap may be much wider than r²SCAN's.", "With spin–orbit coupling a gap in r²SCAN is usually too narrow, so it needn't be nearer the real one than the gap without.", "r²SCAN can choose the wrong magnetic order, or give one to a crystal that really has none."], "caution": "Some of these results are doubtful; see the notes after them.", "values": {"electron_mass_mₑ": 3.1, "electron_masses_by_direction_mₑ": {"along b": 2.4, "along c": 2.5, "along a": 6.2}, "electron_density_of_states_mass_mₑ": 2.8, "effective_density_of_conduction_states_at_300_K_per_cm3": 1.2e+20, "conduction_bottom_at": "zone-boundary point k = (0, 0, 0.5)", "distance_to_the_next_conduction_band_of_its_spin_eV": 0.0, "distance_to_the_conduction_bottom_of_the_other_spin_eV": 0.85, "hole_mass_mₑ": 3.2, "hole_masses_by_direction_mₑ": {"along c": 1.2, "along a": 8.0, "along b": "over 50"}, "hole_density_of_states_mass_mₑ": 4.4, "effective_density_of_valence_states_at_300_K_per_cm3": 2.3e+20, "valence_top_at": "zone-boundary point k = (0.5, 0.5, 0)", "distance_to_the_next_valence_band_of_its_spin_eV": 0.0, "distance_to_the_valence_top_of_the_other_spin_eV": 1.58}, "structure": {"cell": {"a": 7.032, "b": 11.898, "c": 4.107}, "sites": [["Ca", "4g", 0.084, 0.3171, 0], ["U", "2b", 0, 0, 0.5], ["S", "4g", 0.2471, 0.0433, 0], ["S", "4h", 0.1358, 0.7907, 0.5]], "relaxed_in": "r²SCAN", "starting_structure": "a calculated one from the Alexandria database"}, "ground_state": {"method": "r²SCAN", "program": "dft", "energy_above_hull_meV_per_atom": 27, "magnetic_order": "ferromagnetic", "kind_of_order_is_decided_in_this_method": false}, "notes_on_the_results": {"notes": ["Spin–orbit coupling, which is left out, takes much of r²SCAN's gap, so the real masses may be far from these, and even several times lighter.", "Holes, whose edge lies at the zone-boundary point k = (0.5, 0.5, 0): 1.23 mₑ along c, 8.00 along a and 2400 along b, with a harmonic mean of 3.19. Their density-of-states mass, that of one band with both spins which would hold as many carriers as all their valleys do, is 4.36 mₑ. Two bands of one spin meet at the edge, to within 5 meV. The other spin's edge lies about 1.58 eV lower.", "The gap of these bands, 0.53 eV, is well under HSE06's, 2.43, so their edges may be other states than the real ones, or have other shapes.", "The remaining notes are on the crystal's structure and ground state.", "The magnetic order is undecided, since the lowest states are too close to rank with confidence.", "The gap depends on the order: in r²SCAN and on the same k-points, another state, with opposed spins and no net moment, has a gap that is 0.08 eV wider."], "on_the_method": {"known_error": "We have no test on magnets or on bands as narrow as its electrons' and holes', whose masses depend strongly on the functional, and whose real carriers often hop as small polarons."}}, "run_times": {"this_property": ["r²SCAN single point with band energies, 7 runs (14 atoms, 112 k-points, spin-polarised): from 12 s (bands at 1 k-point) to 96 s (bands at 320 k-points) on 16 vCPUs, summing to 5.4 min.", "BoltzTraP2, band interpolation and Boltzmann transport (14 atoms, 10 bands, 428 irreducible k-points): 20 s on 4 vCPUs (AMD EPYC).", "Together these used 88 vCPU-minutes."]}}